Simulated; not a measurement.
{"formula": "C16H10BrNO2", "space_group": "P-1", "property": "refractive index and optical absorption", "method": {"name": "r²SCAN+rVV10 by independent particles, moved to HSE06's gap, without excitons, local fields, phonons or spin–orbit coupling", "program": "dft", "known_error": "In our tests on three crystals of molecules or rare-gas atoms the refractive index was 6 to 9% too high, partly because their relaxed cells are denser than the measured ones."}, "notes": ["Local fields, which are strong in a molecule or a molecular ion, would lower the index most along its bonds, and can halve the birefringence, though they hardly changed a carbonate's.", "The onsets rest on HSE06's gap, which is too narrow in such crystals, and leave out excitons, which lower a real edge and so take back much of that error, or reverse it. In our two tests, that gap lay 0.3 and 0.4 eV above the measured edge of absorption.", "Coordinates of k are in the reciprocal axes of the conventional cell.", "The remaining notes are on the crystal's structure and ground state.", "In a crystal of molecules, the gap in r²SCAN+rVV10 was typically 35 to 45% narrower than by G₀W₀ in our tests."], "caution": "Some of these results are doubtful; see the notes after them.", "structure": {"cell": {"a": 7.25, "b": 7.943, "c": 12.156, "alpha": 108.86, "beta": 93.82, "gamma": 101.99}, "sites": [["C", "2i", 0.0177, 0.0773, 0.3175], ["C", "2i", 0.0421, 0.2635, 0.7674], ["C", "2i", 0.0798, 0.8869, 0.5916], ["C", "2i", 0.1373, 0.1104, 0.8874], ["C", "2i", 0.1434, 0.401, 0.8802], ["C", "2i", 0.1859, 0.5899, 0.9155], ["C", "2i", 0.1952, 0.2066, 0.3178], ["C", "2i", 0.1974, 0.3101, 0.9529], ["C", "2i", 0.2122, 0.3958, 0.363], ["C", "2i", 0.2883, 0.6874, 0.0274], ["C", "2i", 0.2948, 0.4053, 0.0648], ["C", "2i", 0.3404, 0.5966, 0.101], ["C", "2i", 0.3529, 0.1418, 0.2791], ["C", "2i", 0.3852, 0.5173, 0.3724], ["C", "2i", 0.4574, 0.5479, 0.6646], ["C", "2i", 0.4746, 0.7361, 0.7122], ["H", "2i", 0.0314, 0.7681, 0.5128], ["H", "2i", 0.0886, 0.4474, 0.3884], ["H", "2i", 0.1417, 0.6607, 0.8596], ["H", "2i", 0.322, 0.4528, 0.6568], ["H", "2i", 0.3267, 0.8359, 0.0563], ["H", "2i", 0.3354, 0.3345, 0.1216], ["H", "2i", 0.341, 0.9954, 0.2457], ["H", "2i", 0.3531, 0.7884, 0.742], ["H", "2i", 0.3949, 0.6633, 0.4086], ["H", "2i", 0.4186, 0.6756, 0.188], ["O", "2i", 0.028, 0.7137, 0.3183], ["O", "2i", 0.1662, 0.9838, 0.9149], ["N", "2i", 0.0408, 0.0915, 0.7774], ["Br", "2i", 0.3078, 0.0411, 0.5833]], "relaxed_in": "r²SCAN+rVV10", "starting_structure": "a measured one from the Crystallography Open Database"}, "values": {"refractive_index_at_long_wavelengths": 1.84, "electronic_permittivity": 3.39, "refractive_index_at_589_nm": 1.91, "refractive_index_at_589_nm_by_polarisation": {"at 18° from a": 1.84, "at 8° from c": 1.85, "at 32° from b": 2.02}, "birefringence_at_long_wavelengths": 0.159, "birefringence_at_589_nm": 0.178, "abbe_number": 17, "onset_of_direct_absorption_at_1_per_μm_eV": 3.54, "onset_above_band_gap_eV": 0.27, "onset_of_direct_absorption_at_10_per_μm_eV": 4.17, "direct_absorption_at_589_nm_per_μm": 0, "efficiency_of_an_ideal_solar_cell_0.5_μm_thick_by_direct_absorption_percent": 0.7}, "ground_state": {"method": "r²SCAN+rVV10", "program": "dft", "energy_above_hull_meV_per_atom": 277, "magnetic_order": "none"}, "notes_on_the_results": {"notes": ["Every transition is moved up by 0.80 eV, which makes the least direct gap 3.30 eV, as in HSE06. The band gap in HSE06 is 3.27 eV, and without phonons nothing is absorbed between the two.", "The transition across r²SCAN+rVV10's least direct gap, at a point near k = (0.18, −0.43, 0.45), is forbidden or nearly so: its Kane energy 2|p|²/m is under 0.01 eV. The first transition at that point whose mean Kane energy is 1 eV or more lies 1.18 eV higher.", "Some polarisation reaches 1 per μm at 3.46 eV, but from 3.67 to 3.95 eV none does, and only at 4.28 eV do they all. The first polarisation lies at 42° from a and the last at 30° from a, 22° apart. In between, the strongest absorption falls back to 0.00 per μm, at 3.83 eV.", "Up to 10 eV, the mean ε₂, smoothed by 0.1 eV, has 5 peaks, of which the lowest in energy and the most prominent are 4.5 at 4.6 eV, 4.6 at 5.3 eV, 3.7 at 6.0 eV and 1.8 at 7.1 eV.", "A weaker band lies below the main absorption, and the onset at 1 per μm may be either's.", "The remaining notes are on the crystal's structure and ground state.", "Its volume ends 8% smaller than in the measured structure from which it began. The calculation leaves out thermal and zero-point expansion.", "The crystal's relaxation began in space group P1 with 60 atoms in the primitive cell, and ended within 0.03 Å of the higher symmetry of space group P-1."]}, "run_times": {"this_property": ["HSE06 single point with band energies (60 atoms, 18 k-points, bands at 7 k-points): 94 s on 32 vCPUs (Intel Xeon).", "r²SCAN+rVV10 single point with independent-particle optics (60 atoms, 32 k-points, 16-point k-mesh for the optics, 249 bands, k·p interpolation between the k-points): 2.0 min on 16 vCPUs (Intel Xeon).", "r²SCAN+rVV10 single point with independent-particle optics (60 atoms, 32 k-points, 1 k-point for the optics, 86 empty bands): 1.7 min on 16 vCPUs (Intel Xeon).", "Together these used 1.8 vCPU-hours."]}}